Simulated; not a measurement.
{"formula": "NiTiTe2", "space_group": "Pmna", "property": "electric field gradients and quadrupole couplings", "method": {"name": "r²SCAN+rVV10", "program": "our DFT code", "known_error": "In our tests on 74 crystals, 83 quadrupole couplings of various elements lay typically 10% from the measured ones, and within 25% four times in five, though small ones can be far off."}, "notes": ["The gradients are for atoms at rest. Vzz is the tensor's principal value of largest size. A coupling is the size of eQVzz/h, for the isotope's tabulated quadrupole moment Q (Stone, IAEA, INDC(NDS)-0833, 2021). A site's number counts its element's sites in the structure's order.", "Spin–orbit coupling is left out, which can move the gradients at and beside Te. In our tests it moved some heavy elements' by next to nothing, and Bi's in Bi₂Se₃ by over half.", "The gradient at Ni is less sure than the known error says. In our repeats of gradients over 0.3 × 10²¹ V/m² that passed our other checks, our DFT code's and VASP's sizes differed by over a quarter at 17 of 48 sites of Ni and 12 of 44 of Ir, against 4% of all others."], "caution": "Some of these results are doubtful; see the notes after them.", "values": {"sites": {"Ni": {"Vzz_1e21_V_per_m2": -1.45, "asymmetry": 0.82, "isotope": "61Ni", "quadrupole_coupling_size_MHz": 5.69, "highest_NQR_line_MHz": 3.15}, "Ti": {"Vzz_1e21_V_per_m2": 4.0, "asymmetry": 0.23, "Vzz_axis": "at 88° to its shortest bond (to Ni)", "isotope": "49Ti", "quadrupole_coupling_size_MHz": 23.9, "highest_NQR_line_MHz": 5.1}, "Te1": {"Vzz_1e21_V_per_m2": 13.9, "asymmetry": 0.08}, "Te2": {"Vzz_1e21_V_per_m2": 18.8, "asymmetry": 0.89}}}, "structure": {"cell": {"a": 7.829, "b": 7.278, "c": 6.374}, "sites": [["Ni", "4h", 0, 0.119, 0.1386], ["Ti", "4e", 0.2849, 0, 0], ["Te", "4g", 0.25, 0.3134, 0.25], ["Te", "4h", 0, 0.2134, 0.7477]], "relaxed_in": "r²SCAN+rVV10", "starting_structure": "a calculated one from the Open Quantum Materials Database"}, "ground_state": {"method": "r²SCAN+rVV10", "program": "our DFT code", "energy_above_hull_meV_per_atom": 0, "magnetic_order": "none"}, "notes_on_the_results": {"notes": ["At Ni, Te1 and Te2, a coarser mesh of k-points may change the gradient by up to a quarter, or by 0.04 × 10²¹ V/m² where it is small.", "Where the asymmetry is near 1, Vzz's sign and axis say little."]}, "run_times": {"this_property": ["Our DFT code, r²SCAN+rVV10 single point with electric field gradients, 2 runs (16 atoms): 41 s (240 k-points) and 72 s (504 k-points) on 16 vCPUs (Intel Xeon)."]}}